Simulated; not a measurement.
{"formula": "Ag7NiF12", "space_group": "R-3", "property": "a calculation that gave no result", "of": {"calculation": "a core-hole calculation", "settings": {"element": "F", "functional": "r2scan+u"}}, "method": {"name": "a core-hole calculation in r²SCAN+U, for the crystal as relaxed in r²SCAN+U (U = 2.4 eV on Ni)", "program": "dft"}, "notes": ["The remaining notes are on the crystal's structure and ground state.", "r²SCAN+U can choose the wrong magnetic order, or give one to a crystal that really has none."], "caution": "The crystal's structure or ground state is in some doubt; see the notes after the results.", "structure": {"cell": {"a": 15.493, "c": 5.869}, "sites": [["Ag", "3a", 0, 0, 0], ["Ag", "18f", 0.076, 0.2454, 0.5053], ["Ni", "3b", 0, 0, 0.5], ["F", "18f", 0.0467, 0.6031, 0.0202], ["F", "18f", 0.0458, 0.9247, 0.6967]], "relaxed_in": "r²SCAN+U (U = 2.4 eV on Ni)", "starting_structure": "a calculated one from the Alexandria database"}, "ground_state": {"method": "r²SCAN+U", "program": "dft", "energy_above_hull_meV_per_atom": 93, "magnetic_order": "ferromagnetic"}, "notes_on_the_results": {"notes": ["The electrons did not reach self-consistency.", "The remaining notes are on the crystal's structure and ground state.", "The ground state's Fermi level lies about 0.6 eV below a gap of about 1.5 eV, with 3 holes between them for every 20 atoms.", "The crystal comes out as a metal with its U, which suits insulators: a U favours moments, and an order of charges or orbitals that would open a gap can be missed."]}, "run_times": {"this_calculation": ["r²SCAN+U single point (20 atoms, 56 k-points, spin-polarised): 14 s on 16 vCPUs (AMD EPYC).", "r²SCAN+U ΔSCF core-level binding energy from a ground state and a core-hole run, with its SCF unconverged (40 atoms, 28 k-points, spin-polarised): 10 min on 16 vCPUs (AMD EPYC).", "Together these used 2.8 vCPU-hours."]}}